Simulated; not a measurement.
{"formula": "BaMn2O(PO4)2", "space_group": "C2", "property": "vacancy", "of": {"defect": "Mn vacancy", "charge": 0}, "method": {"name": "r²SCAN+U (U = 1.7 eV on Mn) supercell, relaxed in a fixed cell", "program": "dft", "known_error": ""}, "notes": ["It is in a ferromagnetic supercell of 84 atoms that repeats every 10.2 Å.", "With a U, the energy of elemental Mn has a shift that is fitted to measured formation enthalpies.", "In the compound the chemical potential of Mn is at most its element's, and wherever it is lower, the vacancy costs less by as much.", "Only the neutral defect was calculated, though in a crystal with a gap a charged one may cost less.", "The remaining notes are on the crystal's structure and ground state.", "In our tests on oxides, the gap in r²SCAN with a U missed measured ones by 0.5 eV on average, and was about as often too wide as too narrow.", "r²SCAN+U can choose the wrong magnetic order, or give one to a crystal that really has none."], "caution": "The crystal's structure or ground state is in some doubt; see the notes after the results.", "values": {"formation_energy_with_its_atom_put_in_its_element_eV": 7.38, "element_as": "Mn's fitted energy", "change_of_net_moment_muB": -5.0}, "structure": {"cell": {"a": 8.942, "b": 4.941, "c": 8.478, "beta": 94.84}, "sites": [["Ba", "2a", 0, 0, 0], ["Mn", "4c", 0.1456, 0.4986, 0.6187], ["P", "4c", 0.1659, 0.4821, 0.2549], ["O", "2b", 0, 0.6779, 0.5], ["O", "4c", 0.0061, 0.4435, 0.7853], ["O", "4c", 0.2126, 0.3465, 0.4185], ["O", "4c", 0.2009, 0.787, 0.2568], ["O", "4c", 0.2527, 0.8309, 0.8671]], "relaxed_in": "r²SCAN+U (U = 1.7 eV on Mn)", "starting_structure": "a calculated one from the Materials Project"}, "ground_state": {"method": "r²SCAN+U", "program": "dft", "energy_above_hull_meV_per_atom": 30, "magnetic_order": "ferromagnetic", "kind_of_order_is_decided_in_this_method": false}, "notes_on_the_results": {"notes": ["Relaxing moves the nearest atoms: 4 O by between 0.67 Å inwards and 0.63 Å outwards. That counts only the distance from the site, and the whole move is up to 1.15 Å. The distances that shorten by 0.4 Å or more, to under 3.6 Å, are 1 Mn–O from 2.78 to 1.95 Å, 1 Mn–O from 2.78 to 2.10 Å, 1 O–O from 2.64 to 1.45 Å, 1 Mn–O from 3.28 to 2.49 Å, 1 O–P from 2.82 to 2.37 Å, 1 O–P from 4.17 to 3.55 Å and 8 more, which may include new bonds. Further out, 2 O move by 0.8 to 1.0 Å.", "The crystal's gap in r²SCAN+U is 1.77 eV, and the vacancy leaves 1.0 empty states in it, about 0.9 eV above the valence band, and 1.0 empty states in it, about 1.3 eV above the valence band. Further empty levels lie down to about 0.2 eV under the conduction band.", "If Mn's charge in the crystal is +3, as was assumed, its vacancy leaves three holes. A U can hold them on single atoms, so relaxations were started with them on chosen atoms, and with none chosen. In the lowest, they go partly to 1 Mn at 5.1 Å from the empty site. The moment within that atom's sphere is 2.6 μB, against 3.3 in the crystal. Of the four starts, two ended in that state. The start on 1 Mn at 3.2 Å and 2 Mn at 3.8 Å ended with them on no single atom with a U, 0.28 eV higher. The start with none chosen ended with them on no single atom with a U, 0.28 eV higher. No start put a lone hole on a single anion. Other placements may be lower.", "A learned potential (PET-OMat) gave DFT its first guess. It also pushed the atoms around this vacancy to look for other minima, and the lowest that it reached in that way led DFT to the form that counts. Such a search can miss a still lower one. Four further starting structures for DFT had a new bond between two of the vacancy's anions, or one anion moved into the empty site. Those gave no clearly lower form. Also relaxed: the same site from its first guess, 0.35 eV higher (its largest move is O's 0.92 Å and its shortest new contact is Mn–O at 1.95 Å); the same site from a starting structure with bonded anions, 0.57 eV higher (its largest move is O's 0.95 Å and its shortest new contact is O–O at 1.45 Å); the same site from a starting structure with an anion in the empty site, 0.79 eV higher (its largest move is O's 1.38 Å and its shortest new contact is O–O at 1.33 Å).", "The remaining notes are on the crystal's structure and ground state.", "The magnetic order is undecided, since the lowest states are too close to rank with confidence."]}, "run_times": {"this_property": ["The learned potential PET-OMat, relaxations of a supercell with a vacancy (83 atoms, 1 defect position): 2.3 min on 16 vCPUs (AMD EPYC).", "r²SCAN+U relaxation in a fixed cell, 20 runs (8 k-points, spin-polarised): from 2.1 min (84 atoms, 9 steps) to 7.7 min (83 atoms, 28 steps) on 16 vCPUs (AMD EPYC), summing to 84 min.", "r²SCAN+U single point (14 atoms, 48 k-points, spin-polarised): 35 s on 4 vCPUs (AMD EPYC).", "r²SCAN+U single point, 2 runs (spin-polarised): 23 s (14 atoms, 108 k-points) and 1.9 min (83 atoms, 18 k-points) on 16 vCPUs (AMD EPYC).", "Together these used 24 vCPU-hours.", "Its runs, timed or not, include those on the perfect crystal, but not any shared ones behind its element's energy."]}}